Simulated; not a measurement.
{"subject": "A step of wet etching: the Si–N bond of Si(CH₃)₂(NH₂)–NHSiH₃, attacked in water by F⁻ with NH₄⁺, with 3 further water molecules", "context": "The cluster is a free molecule that stands for one site of SiCN, with no lattice to hold it. The etchant is met in ammonium fluoride. Clusters and etchants are crossed systematically, so this needn't be a workable etch, and one step's rate isn't a film's etch rate.", "cluster_smiles": "C[Si:1](C)(N)[NH:2][SiH3]", "etchant_smiles": "[F-:3].[NH4+]", "numbered_atoms": "1 is the centre, 2 leaves it, and 3 or an atom like it attacks. Protons on N, O, S and halogens are free to move, so the names are of the starting forms.", "total_charge": 0, "method": {"search": "A learned potential (OrbMol-v2), with a correction for the solvent that we fitted to DFT, searched at random for the complexes, intermediates and saddles, with protons passing directly or by way of the other molecules. It kept only paths on which the named etchant breaks the named bond, though a water may bind the centre too, and which leave the cluster's other bonds whole. So an attack by another of the molecules, on another bond or on a capping group may be faster. Most of that search ran on a quicker network that we taught to copy the potential, which then refined the lowest. All structures are closed shells, so no path by way of radicals, or of the solid's own electrons and holes, was searched.", "structures_and_vibrations": "B3LYP-D4 in PySCF, in a C-PCM continuum of water with SMD's radii (but at least 2 Å for metals), then converged the lowest candidates, followed each saddle downhill to both its ends by relaxations in short steps, and gave the vibrations, by differences of its forces. Its basis is def2-SVP on H to F, and def2-TZVP on heavier atoms without the main groups' f functions, with diffuse functions on N, chalcogens and halogens. Every structure, vibration and energy here is from DFT or beyond. ", "energies": "Final energies are single points by PySCF, in the def2-TZVPD basis with density fitting, in SMD's continuum of water at 25 °C, with SMD18's radii for Br and I and at least 2 Å for each metal. Elements past Kr have def2's scalar-relativistic core potentials, and there is no other relativity, no spin–orbit coupling and no counterpoise correction. The second continuum is C-PCM, with 1.2 times the van der Waals radii (1.32 Å for H, and at least 2.4 Å for metals) and no surface tensions. The values in a vacuum are on the same structures. There most ions with two or more negative charges don't bind their last electrons, which only the basis holds in. CCSD(T) is a composite estimate of its basis limit in a vacuum, with ωB97M-V's solvation energy added: Hartree–Fock in quadruple zeta, MP2's correlation extrapolated from triple and quadruple zeta (both by PySCF), and Psi4's DLPNO-CCSD(T) less its local MP2 in triple zeta, with its normal cut-offs, but for a tight one on pairs and looser ones on triples. The bases are jun-cc-pV(n+d)Z for H, B to F and Al to Cl, cc-pwCVnZ for the d block, and aug-cc-pwCVnZ less its highest diffuse shell for the heavier p block, with core potentials from Cu on. The d block's outer cores and the heavier p block's d shells are correlated, and other cores are frozen. On 14 small reactions of ours, the local approximation was 0.014 eV (0.6% of their mean size) from canonical CCSD(T) on average, and at most 0.04 eV (3%), and bound every complex a little too weakly.", "charges_and_bond_orders": "Charges, Wiberg's bond orders (both in intrinsic atomic orbitals) and frontier levels are ωB97M-V's in SMD. Atoms are numbered by their lines in that point's own structure, and angles are in degrees.", "free_energies": "A free energy adds to each method's energy the zero-point and thermal terms of a rigid rotor and harmonic oscillator, with Grimme's free-rotor entropy for soft modes, at 1 mol/L. Each state is the lowest arrangement that was found for it, with no symmetry number or entropy of conformers, so values are for one bond. Changes of conformer and of hydrogen bonds, the moves of protons away from an intermediate's centre or within the reactants' and products' complexes, and a metal's uptake of water are all taken to be fast.", "barriers_and_rates": "The barrier is the largest rise in free energy along the path, from the separate reactants, their complex, or any intermediate that is reached before that rise's top. B3LYP-D4, with estimated thermal terms, judges which minima off the path are so reached. But where such a minimum seemed deep enough to raise the barrier, and its way in lay within about 30 kJ/mol of that top, ωB97M-V at 25 °C settles it for all methods. Every method's barrier is along the path that is lowest by ωB97M-V, which needn't be its own lowest. Rates are Eyring's, with no tunnelling or recrossing. The continuum is that of pure water at 25 °C at every temperature, which is a rough stand-in for a hot or concentrated bath, and its own entropy is counted in the energy. Bringing molecules together costs a gas's entropy here, so a barrier from the separate reactants probably grows too fast with temperature, by roughly 15 kJ/mol in 100 K, and these rates give no reliable activation energy."}, "known_errors": "These calculations missed their check against measurements, in every method. On 31 measured rates of molecules in water, ωB97M-V's barriers are 13 kJ/mol (17%) off on average, which is over a hundredfold in rate. It orders 49 of 53 clearly different pairs of molecules' rates rightly, but its differences are about as far off as the measured ones are large. Against 19 etch rates of Si, Ge and their compounds, each taken as one site's barrier, it's 27 kJ/mol (30%) off, and orders only 16 of 21 clear pairs rightly, so it doesn't predict selectivities. Its 22 activation energies are 30 kJ/mol (51%) too low on average. No molecule tested an oxidation, fluoride's attack on Si, or any bond of Si or Ge but Si–O, and nothing tested HfO₂, ZrO₂, a low-k film or any III–V compound but AlN. For Si–N bonds, ωB97M-V's barriers are 38 kJ/mol (40%) too low on average against six etch rates of silicon nitride, and they wrongly make it faster than silica in dilute HF. In our own tests, three new searches in place of the one, with an earlier and less thorough way of following them up, moved 102 barriers by 4 kJ/mol (6%) on average, 13 of them by over 10, and by at most 26. Converging and vibrating the structures again in a triple-zeta basis on every atom moved 21 smaller cases' barriers by 1.2 kJ/mol (1.4%) on average, and by at most 4. The forces leave out the grid's response. Adding it, on a finer grid, moved 34 structures' free energies by 0.3 kJ/mol on average (0.4% of a typical barrier), and by at most 3.", "separate_reactants": {"about": "The zero of every level is the cluster alone at 1 mol/L, and the etchant together with its waters at 1 mol/L, each in the continuum. That leaves out the coming together of F⁻ and NH₄⁺ from a dilute bath, whose free energy is −6 kJ/mol by ωB97M-V at 1 mol/L, from three waters round each. The etchant's waters are arranged as in a further search, for forms with fewer hydrogen bonds, whose softer vibrations lower the free energy. ", "cluster": {"centre": "Si2", "centre's_charge": 1.62, "centre's_neighbours": [{"atoms": "Si2–N5", "group": "NH(Si), which leaves", "length_ang": 1.748, "bond_order": 0.73, "charge": -1.2, "hydrogen_bonds_accepted": 0}, {"atoms": "Si2–C1", "group": "CH₃", "length_ang": 1.865, "bond_order": 0.81, "charge": -0.91, "angle_from_the_leaving_atom": 110}, {"atoms": "Si2–C3", "group": "CH₃", "length_ang": 1.864, "bond_order": 0.81, "charge": -0.91, "angle_from_the_leaving_atom": 109}, {"atoms": "Si2–N4", "group": "NH₂", "length_ang": 1.728, "bond_order": 0.83, "charge": -1.04, "hydrogen_bonds_accepted": 0, "angle_from_the_leaving_atom": 109}], "highest_filled_eV": -9.219, "lowest_empty_eV": 0.959, "imaginary_modes_counted_as_real_per_cm": ["16i"]}, "etchant_with_its_waters": {"molecules": "F⁻ + NH₄⁺ + 3 H₂O", "highest_filled_eV": -11.274, "imaginary_modes_counted_as_real_per_cm": ["50i", "33i", "23i", "15i"]}}, "mechanism": "associative: the centre takes a new group, and the bond breaks afterwards", "lowest_path_found": [{"point": "the reactants' complex", "molecules": "Si₂C₂H₁₂N₂ + F⁻ + NH₄⁺ + 3 H₂O", "free_energy_at_25_C_kJ_per_mol": {"ωB97M-V": 30.8, "PBE0-D3(BJ)": 22.1, "r²SCAN-D4": 23.9, "LC-ωPBE-D3(BJ)": 30.1, "ωB97M-V in C-PCM": 33.4}, "energy_without_thermal_terms_by_ωB97M-V_kJ_per_mol": -43.1, "centre": "Si2", "centre's_charge": 1.61, "centre's_neighbours": [{"atoms": "Si2–N5", "group": "NH(Si), which leaves", "length_ang": 1.742, "bond_order": 0.78, "charge": -1.17, "hydrogen_bonds_accepted": 1}, {"atoms": "Si2–C1", "group": "CH₃", "length_ang": 1.862, "bond_order": 0.82, "charge": -0.91, "angle_from_the_leaving_atom": 112}, {"atoms": "Si2–C3", "group": "CH₃", "length_ang": 1.865, "bond_order": 0.82, "charge": -0.92, "angle_from_the_leaving_atom": 108}, {"atoms": "Si2–N4", "group": "NH₂", "length_ang": 1.755, "bond_order": 0.76, "charge": -1.0, "hydrogen_bonds_accepted": 1, "angle_from_the_leaving_atom": 107}], "imaginary_modes_counted_as_real_per_cm": ["60i"]}, {"point": "saddle 1", "what": "Between the two ends of its descents, Si2–F7 forms and H20 moves from N8 to N5.", "unstable_mode_per_cm": "1083i", "that_mode_mostly_changes": ["N5–H20", "N8–H20"], "free_energy_at_25_C_kJ_per_mol": {"ωB97M-V": 78.4, "PBE0-D3(BJ)": 72.5, "r²SCAN-D4": 66.9, "LC-ωPBE-D3(BJ)": 81.1, "ωB97M-V in C-PCM": 82.2}, "energy_without_thermal_terms_by_ωB97M-V_kJ_per_mol": 6.9, "centre": "Si2", "centre's_charge": 1.58, "centre's_neighbours": [{"atoms": "Si2–N5", "group": "NH(Si), which leaves", "length_ang": 1.955, "bond_order": 0.49, "charge": -1.07, "hydrogen_bonds_accepted": 1}, {"atoms": "Si2–C1", "group": "CH₃", "length_ang": 1.884, "bond_order": 0.81, "charge": -0.89, "angle_from_the_leaving_atom": 93}, {"atoms": "Si2–C3", "group": "CH₃", "length_ang": 1.881, "bond_order": 0.81, "charge": -0.89, "angle_from_the_leaving_atom": 96}, {"atoms": "Si2–N4", "group": "NH₂", "length_ang": 1.768, "bond_order": 0.76, "charge": -0.97, "hydrogen_bonds_accepted": 1, "angle_from_the_leaving_atom": 90}, {"atoms": "Si2–F7", "group": "F", "length_ang": 1.91, "bond_order": 0.34, "charge": -0.63, "hydrogen_bonds_accepted": 2, "angle_from_the_leaving_atom": 173}], "other_changing_bonds": [{"atoms": "N5–H20", "length_ang": 1.352, "bond_order": 0.39}, {"atoms": "N8–H20", "length_ang": 1.264, "bond_order": 0.47}]}, {"point": "intermediate 1", "what": "an adduct", "molecules": "Si₂C₂H₁₃N₂F + NH₃ + 3 H₂O", "free_energy_at_25_C_kJ_per_mol": {"ωB97M-V": 48.0, "PBE0-D3(BJ)": 50.1, "r²SCAN-D4": 49.6, "LC-ωPBE-D3(BJ)": 57.7, "ωB97M-V in C-PCM": 45.3}, "energy_without_thermal_terms_by_ωB97M-V_kJ_per_mol": -30.0, "centre": "Si2", "centre's_charge": 1.64, "centre's_neighbours": [{"atoms": "Si2–N5", "group": "NH₂(Si), which leaves", "length_ang": 2.227, "bond_order": 0.3, "charge": -0.97, "hydrogen_bonds_accepted": 0}, {"atoms": "Si2–C1", "group": "CH₃", "length_ang": 1.876, "bond_order": 0.82, "charge": -0.9, "angle_from_the_leaving_atom": 85}, {"atoms": "Si2–C3", "group": "CH₃", "length_ang": 1.876, "bond_order": 0.81, "charge": -0.9, "angle_from_the_leaving_atom": 88}, {"atoms": "Si2–N4", "group": "NH₂", "length_ang": 1.758, "bond_order": 0.77, "charge": -0.98, "hydrogen_bonds_accepted": 1, "angle_from_the_leaving_atom": 85}, {"atoms": "Si2–F7", "group": "F", "length_ang": 1.747, "bond_order": 0.47, "charge": -0.63, "hydrogen_bonds_accepted": 1, "angle_from_the_leaving_atom": 176}]}, {"point": "saddle 2", "what": "Between the two ends of its descents, Si2–N5 breaks.", "unstable_mode_per_cm": "82i", "that_mode_mostly_changes": ["Si2–N5"], "free_energy_at_25_C_kJ_per_mol": {"ωB97M-V": 44.5, "PBE0-D3(BJ)": 48.8, "r²SCAN-D4": 48.0, "LC-ωPBE-D3(BJ)": 55.5, "ωB97M-V in C-PCM": 44.1}, "energy_without_thermal_terms_by_ωB97M-V_kJ_per_mol": -30.3, "note": "By ωB97M-V, with the thermal terms, it lies under a neighbouring minimum, and so is no barrier from that side.", "centre": "Si2", "centre's_charge": 1.66, "centre's_neighbours": [{"atoms": "Si2–N5", "group": "NH₂(Si), which leaves", "length_ang": 2.47, "bond_order": 0.19, "charge": -0.99, "hydrogen_bonds_accepted": 0}, {"atoms": "Si2–C1", "group": "CH₃", "length_ang": 1.867, "bond_order": 0.83, "charge": -0.9, "angle_from_the_leaving_atom": 84}, {"atoms": "Si2–C3", "group": "CH₃", "length_ang": 1.87, "bond_order": 0.82, "charge": -0.91, "angle_from_the_leaving_atom": 82}, {"atoms": "Si2–N4", "group": "NH₂", "length_ang": 1.751, "bond_order": 0.78, "charge": -0.98, "hydrogen_bonds_accepted": 1, "angle_from_the_leaving_atom": 82}, {"atoms": "Si2–F7", "group": "F", "length_ang": 1.711, "bond_order": 0.51, "charge": -0.61, "hydrogen_bonds_accepted": 1, "angle_from_the_leaving_atom": 176}]}, {"point": "the products' complex", "molecules": "SiC₂H₁₀NOF + SiH₅N + NH₃ + 2 H₂O", "free_energy_at_25_C_kJ_per_mol": {"ωB97M-V": -12.3, "PBE0-D3(BJ)": -7.2, "r²SCAN-D4": -14.2, "LC-ωPBE-D3(BJ)": -1.9, "ωB97M-V in C-PCM": -17.0}, "energy_without_thermal_terms_by_ωB97M-V_kJ_per_mol": -90.9, "centre": "Si2", "centre's_charge": 1.7, "centre's_neighbours": [{"atoms": "Si2–N5", "group": "NH₂(Si), which leaves", "length_ang": 3.881, "bond_order": 0, "charge": -1.01, "hydrogen_bonds_accepted": 1}, {"atoms": "Si2–C1", "group": "CH₃", "length_ang": 1.878, "bond_order": 0.79, "charge": -0.91}, {"atoms": "Si2–C3", "group": "CH₃", "length_ang": 1.878, "bond_order": 0.8, "charge": -0.91}, {"atoms": "Si2–N4", "group": "NH₃", "length_ang": 2.131, "bond_order": 0.33, "charge": -0.77, "hydrogen_bonds_accepted": 0}, {"atoms": "Si2–F7", "group": "F", "length_ang": 1.732, "bond_order": 0.49, "charge": -0.66, "hydrogen_bonds_accepted": 0}, {"atoms": "Si2–O11", "group": "OH", "length_ang": 1.684, "bond_order": 0.71, "charge": -0.88, "hydrogen_bonds_accepted": 2}], "imaginary_modes_counted_as_real_per_cm": ["10i"]}], "barrier": {"at_25_C_kJ_per_mol": {"ωB97M-V": 78.4, "PBE0-D3(BJ)": 72.5, "r²SCAN-D4": 66.9, "LC-ωPBE-D3(BJ)": 81.1, "ωB97M-V in C-PCM": 82.2}, "range_over_the_methods_kJ_per_mol": 15.3, "that_range_as_percent_of_ωB97M-V's_barrier": 20, "by_ωB97M-V_it_runs": "from the separate reactants to saddle 1", "its_parts_by_ωB97M-V_kJ_per_mol": {"energy_in_a_vacuum": -40.1, "the_continuum": 47.0, "zero_point_energy": 7.1, "thermal_enthalpy": -6.2, "minus_T_times_entropy": 70.7}, "the_same_rise_by_the_structures'_B3LYP-D4_kJ_per_mol": 91.9}, "rates": [{"celsius": 25, "barrier_by_ωB97M-V_kJ_per_mol": 78.4, "log10_of_the_rate_per_second_with_1_mol_per_L_of_etchant_with_its_parts_together": {"ωB97M-V": -0.9, "PBE0-D3(BJ)": 0.1, "r²SCAN-D4": 1.1, "LC-ωPBE-D3(BJ)": -1.4, "ωB97M-V in C-PCM": -1.6}}, {"celsius": 80, "barrier_by_ωB97M-V_kJ_per_mol": 90.9, "log10_of_the_rate_per_second_with_1_mol_per_L_of_etchant_with_its_parts_together": {"ωB97M-V": -0.6, "PBE0-D3(BJ)": 0.3, "r²SCAN-D4": 1.1, "LC-ωPBE-D3(BJ)": -1.0, "ωB97M-V in C-PCM": -1.1}}], "another_path": {"mechanism": "associative: the centre takes a new group, and the bond breaks afterwards", "points": ["the reactants' complex", {"point": "saddle 3", "what": "Between the two ends of its descents, Si2–F7 forms.", "unstable_mode_per_cm": "113i", "that_mode_mostly_changes": ["Si2–F7"], "free_energy_at_25_C_kJ_per_mol": {"ωB97M-V": 91.3, "PBE0-D3(BJ)": 87.4, "r²SCAN-D4": 86.8, "LC-ωPBE-D3(BJ)": 97.1, "ωB97M-V in C-PCM": 86.6}, "energy_without_thermal_terms_by_ωB97M-V_kJ_per_mol": 8.0, "centre": "Si2", "centre's_charge": 1.58, "centre's_neighbours": [{"atoms": "Si2–N5", "group": "NH(Si), which leaves", "length_ang": 1.846, "bond_order": 0.61, "charge": -1.16, "hydrogen_bonds_accepted": 1}, {"atoms": "Si2–C1", "group": "CH₃", "length_ang": 1.88, "bond_order": 0.82, "charge": -0.88, "angle_from_the_leaving_atom": 97}, {"atoms": "Si2–C3", "group": "CH₃", "length_ang": 1.879, "bond_order": 0.81, "charge": -0.9, "angle_from_the_leaving_atom": 100}, {"atoms": "Si2–N4", "group": "NH₂", "length_ang": 1.763, "bond_order": 0.77, "charge": -0.98, "hydrogen_bonds_accepted": 1, "angle_from_the_leaving_atom": 95}, {"atoms": "Si2–F7", "group": "F", "length_ang": 2.183, "bond_order": 0.21, "charge": -0.71, "hydrogen_bonds_accepted": 1, "angle_from_the_leaving_atom": 173}]}, {"point": "intermediate 2", "what": "an adduct", "molecules": "Si₂C₂H₁₂N₂F⁻ + NH₄⁺ + 3 H₂O", "free_energy_at_25_C_kJ_per_mol": {"ωB97M-V": 86.0, "PBE0-D3(BJ)": 81.0, "r²SCAN-D4": 78.9, "LC-ωPBE-D3(BJ)": 91.6, "ωB97M-V in C-PCM": 81.9}, "energy_without_thermal_terms_by_ωB97M-V_kJ_per_mol": -0.2, "centre": "Si2", "centre's_charge": 1.59, "centre's_neighbours": [{"atoms": "Si2–N5", "group": "NH(Si), which leaves", "length_ang": 1.902, "bond_order": 0.55, "charge": -1.16, "hydrogen_bonds_accepted": 1}, {"atoms": "Si2–C1", "group": "CH₃", "length_ang": 1.89, "bond_order": 0.8, "charge": -0.89, "angle_from_the_leaving_atom": 94}, {"atoms": "Si2–C3", "group": "CH₃", "length_ang": 1.888, "bond_order": 0.79, "charge": -0.89, "angle_from_the_leaving_atom": 96}, {"atoms": "Si2–N4", "group": "NH₂", "length_ang": 1.771, "bond_order": 0.76, "charge": -0.98, "hydrogen_bonds_accepted": 1, "angle_from_the_leaving_atom": 91}, {"atoms": "Si2–F7", "group": "F", "length_ang": 1.936, "bond_order": 0.32, "charge": -0.67, "hydrogen_bonds_accepted": 1, "angle_from_the_leaving_atom": 174}]}, {"point": "saddle 4", "what": "Between the two ends of its descents, Si2–N5 breaks and H20 moves from N8 to N5.", "unstable_mode_per_cm": "1060i", "that_mode_mostly_changes": ["N5–H20", "N8–H20"], "free_energy_at_25_C_kJ_per_mol": {"ωB97M-V": 83.3, "PBE0-D3(BJ)": 75.1, "r²SCAN-D4": 71.3, "LC-ωPBE-D3(BJ)": 86.9, "ωB97M-V in C-PCM": 80.1}, "energy_without_thermal_terms_by_ωB97M-V_kJ_per_mol": 7.3, "note": "By ωB97M-V, with the thermal terms, it lies under a neighbouring minimum, and so is no barrier from that side.", "centre": "Si2", "centre's_charge": 1.6, "centre's_neighbours": [{"atoms": "Si2–N5", "group": "NH(Si), which leaves", "length_ang": 1.978, "bond_order": 0.47, "charge": -1.08, "hydrogen_bonds_accepted": 1}, {"atoms": "Si2–C1", "group": "CH₃", "length_ang": 1.888, "bond_order": 0.8, "charge": -0.89, "angle_from_the_leaving_atom": 92}, {"atoms": "Si2–C3", "group": "CH₃", "length_ang": 1.886, "bond_order": 0.8, "charge": -0.9, "angle_from_the_leaving_atom": 94}, {"atoms": "Si2–N4", "group": "NH₂", "length_ang": 1.766, "bond_order": 0.77, "charge": -0.98, "hydrogen_bonds_accepted": 1, "angle_from_the_leaving_atom": 89}, {"atoms": "Si2–F7", "group": "F", "length_ang": 1.857, "bond_order": 0.37, "charge": -0.65, "hydrogen_bonds_accepted": 1, "angle_from_the_leaving_atom": 174}], "other_changing_bonds": [{"atoms": "N5–H20", "length_ang": 1.361, "bond_order": 0.38}, {"atoms": "N8–H20", "length_ang": 1.256, "bond_order": 0.48}]}, "the products' complex"], "barrier_at_25_C_kJ_per_mol": {"ωB97M-V": 91.3, "PBE0-D3(BJ)": 87.4, "r²SCAN-D4": 86.8, "LC-ωPBE-D3(BJ)": 97.1, "ωB97M-V in C-PCM": 86.6}}, "other_minima": [{"point": "intermediate 3", "what": "an adduct", "molecules": "Si₂C₂H₁₃N₂F + NH₃ + 3 H₂O", "free_energy_at_25_C_kJ_per_mol": {"ωB97M-V": 14.8, "PBE0-D3(BJ)": 17.2, "r²SCAN-D4": 14.9, "LC-ωPBE-D3(BJ)": 22.1, "ωB97M-V in C-PCM": 10.0}, "energy_without_thermal_terms_by_ωB97M-V_kJ_per_mol": -62.5, "centre": "Si2", "centre's_charge": 1.63, "centre's_neighbours": [{"atoms": "Si2–N5", "group": "NH(Si), which leaves", "length_ang": 1.768, "bond_order": 0.74, "charge": -1.15, "hydrogen_bonds_accepted": 1}, {"atoms": "Si2–C1", "group": "CH₃", "length_ang": 1.881, "bond_order": 0.81, "charge": -0.9, "angle_from_the_leaving_atom": 121}, {"atoms": "Si2–C3", "group": "CH₃", "length_ang": 1.88, "bond_order": 0.81, "charge": -0.9, "angle_from_the_leaving_atom": 120}, {"atoms": "Si2–N4", "group": "NH₃", "length_ang": 2.099, "bond_order": 0.36, "charge": -0.78, "hydrogen_bonds_accepted": 0, "angle_from_the_leaving_atom": 87}, {"atoms": "Si2–F7", "group": "F", "length_ang": 1.754, "bond_order": 0.45, "charge": -0.65, "hydrogen_bonds_accepted": 0, "angle_from_the_leaving_atom": 89}], "imaginary_modes_counted_as_real_per_cm": ["23i"]}], "net_reaction": {"about": "That bond's reaction with the neutral reagent, between separate molecules in the continuum with no explicit water, each at 1 mol/L but for water, which is pure. Against eight measured equilibria, ωB97M-V's net reactions are 28 kJ/mol (109%) too favourable for the four in which HF replaces a borate's OH, and 6 (47%) off on average for the rest. Against the NBS tables (Wagman et al., J. Phys. Chem. Ref. Data 11, Suppl. 2, 1982), ωB97M-V in SMD hydrates a lone HF 14 kJ/mol (43%) too weakly, and a water 4 kJ/mol (16%) too strongly, which by itself makes the side with HF too high.", "smiles": "C[Si](C)(N)N[SiH3] + F >> C[Si](C)(N)F + N[SiH3]", "free_energy_at_25_C_kJ_per_mol": {"ωB97M-V": -88.2, "PBE0-D3(BJ)": -82.3, "r²SCAN-D4": -91.3, "LC-ωPBE-D3(BJ)": -82.8, "CCSD(T)": -85.4, "ωB97M-V in C-PCM": -88.5}, "energy_without_thermal_terms_by_ωB97M-V_kJ_per_mol": -84.2}, "other_saddles_or_held_points": {"about": "These are the structures' own B3LYP-D4 energies, with no thermal terms, above the reactants' complex. None is on the paths above.", "list": [{"between": ["the reactants' complex", "intermediate 3"], "is_a_saddle": true, "energy_kJ_per_mol": 40.8, "changing_bonds_ang": ["Si–F 2.70"]}, {"between": ["intermediate 2", "intermediate 1"], "is_a_saddle": true, "energy_kJ_per_mol": 68.4, "changing_bonds_ang": ["N–H 1.38", "N–H 1.24"]}, {"between": ["intermediate 3", "intermediate 2"], "is_a_saddle": true, "energy_kJ_per_mol": 72.3, "changing_bonds_ang": ["N–H 1.40", "N–H 1.07", "O–H 1.14"]}]}, "starts_in_the_search": 9838, "series": ["Si–NHSiH₃, with NH₂ or CH₃ on the centre, in which what changes is the number of CH₃ groups on the centre", "Si(CH₃)₂(NH₂)–NHSiH₃ with each etchant"], "structures_ang": {"the separate cluster": ["C 0.897 -0.432 -1.919", "Si -0.226 0.006 -0.495", "C -1.504 1.267 -0.995", "N -1.025 -1.435 0.025", "N 0.718 0.642 0.831", "Si 0.964 -0.075 2.375", "H 0.323 -0.764 -2.800", "H 1.501 0.442 -2.215", "H 1.592 -1.239 -1.634", "H -2.058 0.946 -1.892", "H -2.231 1.432 -0.182", "H -1.025 2.236 -1.218", "H -0.502 -2.303 0.130", "H -1.777 -1.390 0.711", "H 1.195 1.532 0.678", "H 1.566 -1.434 2.292", "H 1.887 0.795 3.150", "H -0.295 -0.225 3.157"], "the reactants' complex": ["C -1.638 -1.902 -1.598", "Si -0.279 -0.648 -1.813", "C -0.022 -0.206 -3.606", "N 1.145 -1.363 -1.077", "N -0.614 0.822 -0.941", "Si -1.109 2.350 -1.587", "F 0.810 0.554 2.875", "N 0.801 -1.850 1.714", "O 1.811 1.605 0.631", "O -1.638 0.628 1.912", "O 1.440 0.944 5.383", "H -1.828 -2.092 -0.529", "H -2.575 -1.545 -2.055", "H -1.370 -2.861 -2.072", "H 0.224 -1.113 -4.182", "H 0.807 0.509 -3.730", "H -0.929 0.238 -4.052", "H 1.389 -2.289 -1.435", "H 1.991 -0.789 -1.107", "H -0.982 0.671 0.011", "H -1.300 3.290 -0.455", "H -0.070 2.886 -2.500", "H -2.383 2.296 -2.358", "H -0.107 -2.295 1.881", "H 1.541 -2.473 2.053", "H 0.841 -0.929 2.227", "H 0.925 -1.681 0.670", "H 1.095 1.358 0.010", "H 1.489 1.254 1.495", "H -0.741 0.669 2.332", "H -2.038 1.492 2.087", "H 2.098 1.654 5.395", "H 1.219 0.818 4.423"], "saddle 1": ["C 1.468 -1.403 -0.334", "Si 0.185 -0.420 0.635", "C -0.384 -1.132 2.281", "N -0.254 1.213 0.118", "N -1.297 -1.143 -0.414", "Si -2.987 -0.847 -0.073", "F 1.630 0.463 1.518", "N -0.667 -0.529 -2.877", "O 1.187 1.793 -2.160", "O 3.299 1.761 -0.208", "O 1.035 1.886 3.704", "H 2.329 -1.661 0.300", "H 1.060 -2.334 -0.757", "H 1.851 -0.799 -1.172", "H 0.431 -1.184 3.018", "H -1.184 -0.505 2.710", "H -0.800 -2.144 2.151", "H 0.057 1.965 0.730", "H -1.222 1.387 -0.145", "H -1.005 -0.815 -1.693", "H -3.217 0.619 -0.051", "H -3.831 -1.440 -1.142", "H -3.423 -1.415 1.227", "H -0.214 -1.330 -3.325", "H -1.477 -0.265 -3.445", "H -0.003 0.258 -2.871", "H -1.153 -2.159 -0.441", "H 0.930 2.673 -2.473", "H 0.629 1.632 -1.336", "H 2.696 1.846 -0.975", "H 2.747 1.294 0.457", "H 0.326 1.387 4.136", "H 1.257 1.351 2.906"], "intermediate 1": ["C 1.474 -0.954 -0.071", "Si 0.291 -0.243 1.199", "C -0.045 -1.241 2.751", "N -0.695 1.137 0.735", "N -1.260 -1.470 0.173", "Si -2.902 -1.654 0.804", "F 1.448 0.829 1.950", "N -1.449 -0.406 -2.571", "O 2.838 1.886 -1.973", "O 3.497 2.217 0.727", "O 0.145 2.185 -1.694", "H 2.503 -0.605 0.095", "H 1.475 -2.056 -0.031", "H 1.175 -0.664 -1.091", "H 0.767 -1.114 3.483", "H -0.980 -0.910 3.234", "H -0.148 -2.316 2.534", "H -0.575 1.950 1.340", "H -1.690 1.007 0.570", "H -1.300 -1.104 -0.811", "H -3.412 -0.309 1.158", "H -3.798 -2.254 -0.215", "H -2.865 -2.521 2.000", "H -0.986 0.507 -2.539", "H -0.965 -0.961 -3.280", "H -2.397 -0.249 -2.920", "H -0.811 -2.388 0.101", "H 2.984 0.960 -2.219", "H 1.853 1.976 -1.898", "H 3.306 2.097 -0.231", "H 2.778 1.729 1.174", "H -0.103 3.121 -1.679", "H -0.151 1.818 -0.806"], "saddle 2": ["C -1.898 0.338 0.397", "Si -0.281 -0.245 1.126", "C 0.300 0.562 2.710", "N 0.884 -1.001 0.059", "N 0.641 1.814 0.121", "Si 0.422 2.230 -1.565", "F -0.824 -1.736 1.767", "N 3.575 1.301 0.560", "O -2.526 -3.534 0.463", "O -2.813 -2.284 -2.020", "O -0.185 -1.704 -2.406", "H -1.911 0.196 -0.694", "H -2.071 1.405 0.600", "H -2.739 -0.235 0.819", "H 1.386 0.740 2.690", "H 0.073 -0.077 3.577", "H -0.195 1.535 2.863", "H 1.185 -1.923 0.379", "H -0.038 -0.949 -2.996", "H 1.650 1.711 0.353", "H 0.948 1.117 -2.390", "H -1.020 2.426 -1.837", "H 1.142 3.474 -1.951", "H 4.102 2.159 0.739", "H 3.739 0.688 1.362", "H 0.254 2.520 0.751", "H 4.019 0.853 -0.244", "H -2.655 -3.102 -0.413", "H -1.933 -2.926 0.942", "H -1.870 -2.025 -2.191", "H -3.272 -1.446 -1.862", "H 0.194 -1.416 -1.522", "H 1.714 -0.465 -0.185"], "the products' complex": ["C -1.775 -1.577 -1.199", "Si -1.725 -0.054 -0.102", "C -3.204 0.403 0.960", "N -1.152 -1.361 1.482", "N 0.679 2.638 -1.528", "Si 1.645 1.830 -2.731", "F -2.069 1.078 -1.367", "N 2.142 -1.328 -0.178", "O 1.012 0.965 2.668", "O 2.618 -1.354 2.510", "O -0.233 0.654 0.229", "H -2.390 -2.373 -0.748", "H -0.759 -1.986 -1.326", "H -2.179 -1.357 -2.199", "H -3.913 1.054 0.428", "H -2.870 0.935 1.867", "H -3.747 -0.496 1.295", "H -0.293 -1.874 1.270", "H -1.872 -2.059 1.683", "H -0.226 2.993 -1.842", "H 0.882 0.654 -3.213", "H 2.899 1.393 -2.073", "H 1.999 2.668 -3.909", "H 2.887 -0.942 -0.763", "H 1.350 -0.678 -0.226", "H 1.845 -2.201 -0.619", "H 0.046 1.383 -0.387", "H 1.605 0.182 2.693", "H -0.978 -0.853 2.353", "H 2.515 -1.398 1.506", "H 3.561 -1.197 2.664", "H 1.147 3.376 -0.997", "H 0.554 0.884 1.799"], "saddle 3": ["C 0.460 1.715 0.088", "Si -0.968 0.548 0.451", "C -2.484 1.320 1.248", "N -0.646 -1.170 0.680", "N -1.571 0.364 -1.284", "Si -2.880 -0.609 -1.848", "F -0.109 0.543 2.457", "N 1.816 -1.715 -0.618", "O 2.385 0.617 2.851", "O 3.858 -0.302 0.777", "O 0.692 -0.314 -2.837", "H 1.403 1.154 -0.017", "H 0.601 2.446 0.898", "H 0.298 2.265 -0.853", "H -3.315 0.594 1.256", "H -2.819 2.179 0.641", "H -2.316 1.663 2.278", "H -0.592 -1.461 1.654", "H -1.240 -1.821 0.167", "H -1.611 1.291 -1.720", "H -2.969 -0.538 -3.331", "H -4.223 -0.236 -1.314", "H -2.642 -2.024 -1.459", "H 2.034 -2.710 -0.717", "H 0.932 -1.579 -0.038", "H 2.613 -1.217 -0.165", "H 1.611 -1.299 -1.549", "H 2.546 0.118 3.665", "H 1.384 0.573 2.698", "H 4.176 0.480 0.302", "H 3.331 0.057 1.541", "H 0.375 -0.823 -3.598", "H -0.129 -0.108 -2.304"], "intermediate 2": ["C 1.214 -1.184 0.118", "Si -0.231 -0.397 1.048", "C -0.772 -1.234 2.652", "N -0.783 1.228 0.613", "N -1.556 -1.192 -0.061", "Si -3.266 -1.020 0.083", "F 1.097 0.580 2.063", "N -0.709 -0.374 -2.621", "O 0.382 2.066 -1.782", "O 3.173 1.852 1.195", "O 3.154 1.830 -1.519", "H 2.039 -1.438 0.801", "H 0.925 -2.096 -0.428", "H 1.614 -0.469 -0.621", "H -1.725 -0.799 3.000", "H -0.962 -2.307 2.476", "H -0.040 -1.139 3.467", "H -0.561 1.961 1.283", "H -1.750 1.337 0.310", "H -1.086 -0.713 -1.671", "H -3.636 0.411 -0.085", "H -3.959 -1.800 -0.980", "H -3.850 -1.461 1.384", "H -1.475 -0.279 -3.295", "H -0.247 0.555 -2.467", "H -0.026 -1.046 -2.985", "H -1.322 -2.183 -0.174", "H 0.030 1.811 -0.879", "H 1.361 1.987 -1.710", "H 2.383 1.342 1.528", "H 3.943 1.429 1.603", "H 3.216 1.795 -0.529", "H 3.427 0.948 -1.816"], "saddle 4": ["C 1.244 -1.125 0.097", "Si -0.186 -0.343 1.049", "C -0.785 -1.261 2.584", "N -0.792 1.249 0.584", "N -1.523 -1.171 -0.151", "Si -3.250 -1.020 0.049", "F 1.039 0.600 2.079", "N -0.788 -0.429 -2.549", "O 0.430 2.165 -1.788", "O 3.192 1.841 1.240", "O 3.201 1.802 -1.485", "H 2.098 -1.325 0.762", "H 0.965 -2.069 -0.398", "H 1.595 -0.433 -0.686", "H -1.669 -0.757 3.010", "H -1.088 -2.293 2.344", "H -0.014 -1.298 3.369", "H -0.596 2.004 1.237", "H -1.749 1.340 0.248", "H -1.169 -0.785 -1.407", "H -3.630 0.401 -0.153", "H -3.958 -1.841 -0.969", "H -3.734 -1.442 1.389", "H -1.573 -0.342 -3.199", "H -0.313 0.486 -2.474", "H -0.129 -1.109 -2.938", "H -1.288 -2.170 -0.175", "H 0.056 1.866 -0.913", "H 1.401 2.038 -1.705", "H 2.391 1.353 1.562", "H 3.946 1.392 1.651", "H 3.248 1.773 -0.496", "H 3.428 0.903 -1.769"], "intermediate 3": ["C -0.351 -0.070 2.144", "Si 1.066 -0.696 1.077", "C 2.320 -1.869 1.843", "N -0.130 -2.371 0.660", "N 1.084 -0.409 -0.667", "Si 2.178 0.690 -1.448", "F 2.047 0.743 1.280", "N -1.737 2.921 0.534", "O -2.772 -1.419 -0.524", "O -1.058 1.713 -3.827", "O -1.446 0.864 -1.242", "H -0.109 0.881 2.641", "H -0.601 -0.810 2.923", "H -1.260 0.082 1.540", "H 2.750 -2.525 1.068", "H 1.848 -2.522 2.595", "H 3.149 -1.332 2.328", "H 0.334 -3.052 0.052", "H -1.026 -2.123 0.213", "H -0.571 0.474 -1.005", "H 1.842 2.110 -1.182", "H 3.612 0.481 -1.117", "H 2.026 0.463 -2.912", "H -0.841 3.087 0.999", "H -3.090 -1.841 -1.336", "H -2.031 3.815 0.133", "H 0.787 -1.177 -1.269", "H -2.373 -0.563 -0.821", "H -0.362 -2.870 1.523", "H -2.409 2.695 1.272", "H -0.113 1.577 -3.989", "H -1.193 1.419 -2.891", "H -1.571 1.631 -0.597"]}, "run_times": ["search by a learned potential (OrbMol-v2) plus a model of solvation (33 atoms): 1,553 s on 32 vCPUs (AMD EPYC).", "convergence of saddles, with the descents to their ends, by B3LYP-D4 in C-PCM water, in PySCF, 7 runs (33 atoms): 496 to 1,543 s each on 8 vCPUs (AMD EPYC, Intel Xeon).", "relaxation of the lowest candidates by B3LYP-D4 in C-PCM water, in PySCF, 5 runs (33 atoms): 567 to 866 s each on 8 vCPUs (AMD EPYC, Intel Xeon).", "vibrations by B3LYP-D4 in C-PCM water, in PySCF, 9 runs (33 atoms): 590 to 1,526 s each on 32 vCPUs (AMD EPYC, Intel Xeon).", "def2-TZVPD single points in PySCF, in four functionals in SMD water, and in ωB97M-V also in C-PCM and a vacuum, 16 runs (2 to 33 atoms): 11 to 1,350 s each on 4 vCPUs (AMD EPYC).", "search by a learned potential (OrbMol-v2) plus a model of solvation, 3 runs (13 to 18 atoms): 31 to 397 s each on 16 vCPUs (AMD EPYC).", "relaxation of the lowest candidates by B3LYP-D4 in C-PCM water, in PySCF, 5 runs (2 to 18 atoms): 12 to 250 s each on 4 vCPUs (AMD EPYC, Intel Xeon).", "vibrations by B3LYP-D4 in C-PCM water, in PySCF (18 atoms): 185 s on 16 vCPUs (Intel Xeon).", "vibrations by B3LYP-D4 in C-PCM water, in PySCF, 4 runs (2 to 15 atoms): 7 to 250 s each on 4 vCPUs (AMD EPYC).", "search by a learned potential (OrbMol-v2) plus a model of solvation, 2 runs (2 to 7 atoms): 11 to 22 s each on 4 vCPUs (AMD EPYC)."]}